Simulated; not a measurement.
{"formula": "CaCrO4·H2O", "space_group": "Pbca", "property": "effective masses", "method": {"name": "r²SCAN without spin–orbit coupling or phonons, as the bare bands' conductivity masses, averaged over each edge's carriers at 300 K", "program": "The DFT code and BoltzTraP2 26.3.1"}, "notes": ["A carrier's mass is the harmonic mean over directions.", "The distance to the next band is the least at one k-point, among the states within 0.1 eV of the edge.", "A density-of-states mass gives the effective density of states at 300 K, and can lie under the conductivity mass where a band isn't parabolic.", "Coordinates of k are in the reciprocal axes of the conventional cell.", "The remaining notes are on the crystal's structure and ground state.", "In a chromate or an alkali metal's vanadate, the gap in r²SCAN can be too wide, as four were by 15 to 23% in our tests."], "caution": "Some of these results are doubtful; see the notes after them.", "structure": {"cell": {"a": 7.962, "b": 8.099, "c": 12.647}, "sites": [["Ca", "8c", 0.2356, 0.0946, 0.1691], ["Cr", "8c", 0.1281, 0.6182, 0.8757], ["O", "8c", 0.0041, 0.7249, 0.3998], ["O", "8c", 0.0262, 0.0296, 0.3133], ["O", "8c", 0.0896, 0.6548, 0.6096], ["O", "8c", 0.2076, 0.5522, 0.9855], ["O", "8c", 0.2193, 0.1731, 0.794], ["H", "8c", 0.0203, 0.1673, 0.8557], ["H", "8c", 0.0646, 0.6616, 0.5339]], "relaxed_in": "r²SCAN", "starting_structure": "a measured one from the Crystallography Open Database"}, "values": {"electron_mass_mₑ": 13, "electron_masses_by_direction_mₑ": {"along a": 9.8, "along b": 12, "along c": 23}, "electron_density_of_states_mass_mₑ": 14, "effective_density_of_conduction_states_at_300_K_per_cm3": 1.3e+21, "conduction_bottom_at": "near k = (0.28, 0, 0)", "distance_to_the_next_conduction_band_eV": 0.0, "hole_mass_mₑ": 12, "hole_masses_by_direction_mₑ": {"along c": 8.8, "along b": 11, "along a": 18}, "hole_density_of_states_mass_mₑ": 10, "effective_density_of_valence_states_at_300_K_per_cm3": 8.5e+20, "valence_top_at": "Γ", "distance_to_the_next_valence_band_eV": 0.0}, "ground_state": {"method": "r²SCAN", "program": "dft", "energy_above_hull_meV_per_atom": 8, "magnetic_order": "none"}, "notes_on_the_results": {"on_the_method": {"known_error": "We have no test on bands as narrow as its electrons' and holes', whose masses depend strongly on the functional, and whose real carriers often hop as small polarons."}}, "run_times": {"this_property": ["r²SCAN single point with band energies, 5 runs (72 atoms, 18 k-points): from 25 s (bands at 20 k-points) to 2.0 min (bands at 320 k-points) on 16 vCPUs (AMD EPYC), summing to 6.5 min.", "BoltzTraP2, band interpolation and Boltzmann transport (72 atoms, 36 bands, 155 irreducible k-points): 6 s on 4 vCPUs (AMD EPYC).", "Together these used 1.7 vCPU-hours."]}}